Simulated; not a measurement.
{"formula": "Rb3Mg2SnBr9", "space_group": "P-3m1", "property": "Mössbauer parameters", "of": {"nucleus": "119Sn"}, "method": {"name": "r²SCAN+rVV10", "program": "dft", "known_error": "In our tests its isomer shifts missed 27 measured ones by 0.12 mm/s on average, and its splittings were typically a quarter off, and too large for tin(II)."}, "notes": ["The parameters are for atoms at rest. Velocities are for the γ ray of 23.87 keV. The splitting has the sign of eQVzz, for the excited level's tabulated quadrupole moment Q of −132 mb (Stone, IAEA, INDC(NDS)-0833, 2021).", "The isomer shift is against CaSnO₃ or SnO₂, from the density at the nucleus by a straight line that is fitted to the measured shifts of 27 sites. How well it ranks similar crystals hasn't been tested.", "Spin–orbit coupling is left out, which can move the gradients at and beside Sn. In our tests it moved some heavy elements' by next to nothing, and Bi's in Bi₂Se₃ by over half.", "The remaining notes are on the crystal's structure and ground state.", "The gap of a halide in r²SCAN+rVV10 is typically 25 to 35% too narrow, by our tests."], "structure": {"cell": {"a": 7.687, "c": 9.498}, "sites": [["Rb", "1a", 0, 0, 0], ["Rb", "2d", "1/3", "2/3", 0.3289], ["Mg", "2d", "1/3", "2/3", 0.8453], ["Sn", "1b", 0, 0, 0.5], ["Br", "3e", 0.5, 0, 0], ["Br", "6i", 0.1737, 0.8263, 0.6805]], "relaxed_in": "r²SCAN+rVV10", "starting_structure": "a calculated one from the Alexandria database"}, "values": {"sites": {"Sn": {"isomer_shift_mm_per_s": 4.24, "quadrupole_splitting_mm_per_s": 0.04, "Vzz_1e21_V_per_m2": -0.45, "asymmetry": 0, "Vzz_axis": "along c"}}}, "ground_state": {"method": "r²SCAN+rVV10", "program": "dft", "energy_above_hull_meV_per_atom": 44, "magnetic_order": "none"}, "notes_on_the_results": {"notes": ["By Löwdin's projections, Sn's valence shell holds 1.94 s and 1.47 p electrons, of which the p orbital along the axis of Vzz holds 0.49 electrons, and the two across it 0.49 each on average. These counts move charge from anions to cations, so they compare only between sites with like neighbours, and to about 0.03 electron. In our tests an imbalance of under 0.2 electron followed the gradient poorly. In a few test crystals an s electron was worth about +3.6 mm/s of shift, and a p electron −0.4."]}, "run_times": {"this_property": ["r²SCAN+rVV10 single point with electric field gradients (15 atoms, 100 k-points): 29 s on 4 vCPUs (Intel Xeon).", "r²SCAN+rVV10 single point (15 atoms, 100 k-points): 47 s on 4 vCPUs (Intel Xeon).", "Together these used 5.1 vCPU-minutes."]}}